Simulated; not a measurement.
{"film": "amorphous In–Ga–Zn oxide (In:Ga:Zn = 4:1:1)", "defect": "one added H", "series": "Added H atoms in amorphous In–Ga–Zn oxide (In:Ga:Zn = 4:1:1), from site to site", "method": "Plane-wave PAW DFT in our DFT code, at the one k-point (¼, ¼, ¼) and at the film's own fixed lattice. r²SCAN found the structures, with the middle of a smooth cutoff at 330 eV in the searches and then at 540 eV. HSE06, DD-PBE0 and HISS are single points at those structures, at 510 eV. DD-PBE0 has 1/ε∞ = 0.257 of exact exchange, by the film's calculated ε∞, and HISS is a double range-separated hybrid. An even number of electrons was relaxed without spin, and then tested for a lower magnetic state in r²SCAN, but in the hybrids only at saddles with a narrow gap. \"HSE06, relaxed\" is no single point, but has each structure converged again in HSE06. At each charge DFT relaxed starting structures about the site, and for a full shell that stayed there a learned potential proposed more. The lowest form at the site was taken, which needn't be the lowest in the cell. Where hops were searched, it then settled, step by step, into any lower minimum that it reaches with its electrons kept, either over less than 0.2 eV or, if that minimum is no hop away, by a way no higher than its lowest hop. Values are for the settled form unless they say otherwise. H was searched throughout one sphere, of radius 3.5 Å about an O, so its forms lie at different places. At +1 it's a hydroxyl. At −1 it was searched as H⁻ on metal, and separately as a hydroxyl beside two electrons that metals trap within 4.2 Å of the H, and a level takes the lower of those in each method unless it says otherwise. That second search mostly began by drawing two metals together as the O between them made way. It had no learned potential, hops or settling, so how fast its form arises is unknown, and charge 0 wasn't started from it. A formation energy has the Fermi level at the conduction edge, counts O from ½O₂ and H from ½H₂ at rest, and has Kumagai and Oba's correction for a charge's images. A level (q/q′) is the Fermi level at which those charges tie. Levels are counted from the same method's conduction edge in the perfect cell, with its atoms at rest, so a negative one is in the gap and a positive one in the band. That edge is at Γ, from a 2×2×2 mesh. Electrons that spread over more than a quarter of the atoms are the band's, and give no value. Atoms' shares and charges, lengths and harmonic wavenumbers are r²SCAN's. A free energy adds the ideal gas and three modes for each atom that comes or goes, and no other change in the film's vibrations or edges. To see whether the glass itself had relaxed, each full shell's form was undone, with any missing O put back in the best of up to 25 holes. A form one hop away wasn't, and may include such a gain. It's the end of one of the lowest few hops, and others may end lower. In, Ga and Zn count as bonded to O within 2.65, 2.35 and 2.5 Å, and to H within 2.45, 2.2 and 2.25. A bond to O is broken or made if it passes that by 0.15 Å on both sides. Coordinates are in Å from the O, the vacant site, the H or the middle of two H.", "film's_making": "The film is modelled by 7 cubic, periodic and stoichiometric cells of 174 atoms, with no surface and no hydrogen of their own. A learned potential cooled each from a melt, at 10 K/ps from 1,900 to 700 K, at no pressure. 1 more of this film's cells was dropped for beginning to crystallise. r²SCAN relaxed the cells to zero pressure, though a cube keeps a shear stress of about 1 GPa, and aged them: it put a vacancy (neutral, and +2) or a proton at each O, or a hydride beside each metal atom, relaxed, undid that and relaxed again, and kept any form that was over 0.04 eV lower with no O–O or metal–metal bond. A wider search can still find lower ones. A sputtered or ALD film isn't made so, and its structure may differ.", "known_errors": "At 34 sites r²SCAN's search was repeated with twice the effort and another seed. Of their 60 forms, 49 kept their energy within 0.05 eV. Seven came out lower, by up to 0.4 eV (about 30% of r²SCAN's gap), and four higher, by up to 0.75. Forms in five compositions were relaxed again in cells eight times as large, in r²SCAN at the lower cutoff and with no new search. Some bare vacancies then gave their electrons to the band, and fell by 0.4 to 1.5 eV (30% of r²SCAN's gap or more), so the small cell can hold forms that a film wouldn't. They were all three neutral ones whose filled level lay within 0.3 eV of the conduction edge, three of 13 from there to 0.7, and seven of nine at +1 within 0.6, but none of 13 deeper forms. With electrons kept at the defect, 39 levels moved by 0.05 eV (root mean square; 4% of that gap), and 81 formation energies by 0.06, but 20 others, in which more than five atoms move over 0.5 Å, by 0.18 (15%). At the same structures, 16 r²SCAN levels differed in VASP by 0.04 eV, and 40 formation energies by 0.07 (root mean squares; 3 and 5% of the gap). From each method's conduction edge, 29 levels lay on average 0.57 eV higher in r²SCAN than in the RPA with G₀W₀'s edge, and 0.40 higher in HSE06 (19 and 14% of G₀W₀'s gap). DD-PBE0's and HISS's differed from the RPA's by 2 and 5% of it (root mean squares), though their gaps are 17% wider. Those tests were made before the hydroxyl was searched at −1. With about twice the starts its energy stayed within 0.05 eV at 17 of 24 sites, fell at six, by up to 0.3 eV (about 25% of r²SCAN's gap), and rose at one, by 0.4. A site then also starts from the whole cell's other minima, which lowered about one in eight, by a median of 0.3 eV and up to 1.2. Others may be missed by as much. In cells eight times as large, 20 forms with two electrons trapped beside one H were relaxed again too. Five of the nine whose filled level lay over r²SCAN's conduction edge or within 0.3 eV of it gave them to the band, but none of 11 deeper ones. With their electrons kept, their levels moved by 0.05 eV (root mean square; 3% of r²SCAN's gap). With the hydroxyl, 13 r²SCAN levels differed in VASP by 0.02 eV (2% of the gap), and 11 lay on average 0.57 eV over the RPA's, HSE06's 0.36 over, DD-PBE0's 0.04 under and HISS's 0.06 over (19, 12, 1 and 2% of G₀W₀'s gap). The correction for images puts its whole charge at the H, which by a model of two point charges lowers its level by about 0.02 eV.", "lab_check": "We found no measured thermodynamic level or formation energy of this defect in an amorphous film, so those and their trends with composition are unchecked. r²SCAN and HSE06 make H a shallow donor in crystalline ZnO, In₂O₃ and β-Ga₂O₃, as H or muonium is observed to be, while DD-PBE0 and HISS put its (+1/−1) level 0.3 eV under β-Ga₂O₃'s conduction edge. In dense amorphous InGaZnO₄ each method makes the lowest H⁺ stabler than the lowest H⁻ up to the conduction edge, in all eight cells, and in HSE06 no neutral atom was stable at any of 58 sites, as measured carriers and muons imply. A hydroxyl beside two trapped electrons, which was searched after that check, is stabler than the cell's lowest H⁺ at the edge in one of them in DD-PBE0 and HISS, and in none in r²SCAN or HSE06. With no bar set, H⁻'s filled level there (at the 50 or so sites where it stood out from the valence band) was on average 27% shallower in HSE06 than a measured state that grows with H but may be OH's, and 3 to 6% deeper in HISS and DD-PBE0. Five of hydrogen's harmonic wavenumbers in crystalline ZnO and In₂O₃ were 5.3% from measured ones in r²SCAN (root mean square, with the stretches' anharmonicity taken out), which just misses our bar of 5%. HSE06's gap of amorphous InGaZnO₄ is 21% under measured ones, and DD-PBE0's and HISS's are 8 to 9% over.", "cell": {"atoms": "In48 Ga12 Zn12 O102", "side_Å": 13.16, "film's_density_g/cm³": 6.37}, "site": "cell 1, site 98, an O that was chosen at random, apart from its cell's others", "cell's_gap_eV": {"r²SCAN": 1.07, "HSE06": 2.11, "DD-PBE0": 2.86, "HISS": 2.98, "HSE06, relaxed": 2.19}, "calculated_static_permittivity_in_the_correction": 14.0, "charges": [{"charge": "+1", "starting_structures": "56, of which 15 went to another place or bonding", "hydrogen_is": "a hydroxyl", "hydrogen": [{"nearest_O_Å": 0.99, "next_O_Å": 1.75, "between_those_O_Å": 2.72, "nearest_O's_metals": "In at 2.11 Å (5 O), In at 2.15 Å (5 O)", "Bader_charge_e": 0.62}], "from_the_chosen_site_Å": 3.29, "film's_change": {"furthest_move": "In by 0.64 Å", "move_over_0.5_Å": "1 In and 2 O", "bonds_broken": "1 In–O", "bonds_made": "2 In–O"}, "atoms_within_3.5_Å_xyz": "H 0.00 0.00 0.00; O 0.04 0.94 -0.30; O -0.49 -1.63 0.39; O 1.02 0.78 2.24; In -0.45 0.99 -2.35; In 1.78 1.79 0.63; In -1.78 -0.92 1.84; O -1.46 -0.84 -2.59; In -1.37 -2.53 -1.38; O -3.05 0.44 0.89; O -2.30 1.76 -1.58; O 1.96 -2.07 1.97; O 3.42 0.71 -0.16", "H's_wavenumbers_cm⁻¹": [3212, 1078, 944], "formation_energy_eV": {"r²SCAN": -1.32, "HSE06": -1.12, "DD-PBE0": -0.8, "HISS": -0.73}, "of_which_the_images'_correction_in_r²SCAN_eV": 0.08}, {"charge": "0", "searched_without": "any start from the hydroxyl beside trapped electrons, which with one electron may be a form too, and the lowest", "starting_structures": "2, of which 1 trapped their charge elsewhere in the film and 1 gave electrons to the conduction band", "no_form": "r²SCAN found none here, and the hybrids weren't tried."}, {"charge": "−1", "searched_as": "H⁻ on metal", "starting_structures": "45, of which 5 went to another place or bonding and 13 gave electrons to the conduction band", "hydrogen_is": "H on metal", "hydrogen": [{"nearest_O_Å": 2.422, "its_metals": "In at 1.81 Å (4 O), In at 2.02 Å (5 O), In at 2.40 Å (5 O)", "Bader_charge_e": -0.45}], "from_the_chosen_site_Å": 2.55, "film's_change": {"furthest_move": "O by 1.13 Å", "move_over_0.5_Å": "2 O", "bonds_broken": "2 In–O", "bonds_made": "3 In–O"}, "atoms_within_3.5_Å_xyz": "H 0.00 0.00 0.00; In -0.05 -1.75 0.45; In 1.02 1.58 -0.73; In -2.23 0.75 0.48; O 1.16 -0.15 -2.12; O -0.95 2.38 -0.04; O 0.93 -0.98 2.20; O -2.07 -1.27 0.97; O -2.17 0.11 -1.61; O 1.39 2.10 1.25; In -0.75 0.25 -3.09; O -1.56 1.24 2.56; O 0.28 -3.05 -1.22; O -0.13 2.26 -2.55", "H's_wavenumbers_cm⁻¹": [1622, 791, 678], "highest_filled_Kohn–Sham_level_with_over_8%_on_H,_where_near_or_over_the_valence_edge_eV": {"HSE06": -2.0, "DD-PBE0": -2.75, "HISS": -2.76}, "formation_energy_eV": {"r²SCAN": 1.21, "HSE06": 1.09, "DD-PBE0": 0.75, "HISS": 0.69}, "of_which_the_images'_correction_in_r²SCAN_eV": 0.09, "to_add_for_a_free_energy_eV": {"for its H, against 0.05 bar of H₂": {"100 °C": 0.31}}}, {"charge": "−1", "searched_as": "a hydroxyl beside two trapped electrons", "starting_structures": "94, of which 70 gave electrons to the conduction band, 4 went to another place or bonding and 3 trapped their charge elsewhere in the film", "hydrogen_is": "a hydroxyl", "hydrogen": [{"nearest_O_Å": 1.014, "next_O_Å": 1.56, "between_those_O_Å": 2.57, "nearest_O's_metals": "In at 2.10 Å (5 O), In at 2.13 Å (5 O)", "Bader_charge_e": 0.61}], "trapped_electrons": {"of_the_highest_filled_level": "In with 3 O has 17% (and gains 0.56 e), In with 4 O has 17% (and gains 0.55 e)", "closest_of_those_metals": "In–In at 2.69 Å, against 3.15 in the perfect film"}, "from_the_chosen_site_Å": 2.86, "film's_change": {"furthest_move": "O by 2.98 Å", "move_over_0.5_Å": "4 O, 2 In and 1 Zn", "bonds_broken": "7 In–O", "bonds_made": "7 In–O and 1 Zn–O"}, "atoms_within_3.5_Å_xyz": "H 0.00 0.00 0.00; O 0.99 -0.10 0.21; O -1.47 0.22 -0.46; In -0.62 0.65 -2.27; In 0.82 -1.63 1.63; In 1.59 1.91 0.57; O 0.53 2.27 -1.37; O -1.12 -1.00 2.26; O -0.41 2.48 1.24; O 0.13 -1.37 -2.46; In -1.82 0.99 2.03; Ga -2.68 -1.11 -0.84; O 1.16 -2.98 -0.01; In 1.98 -1.95 -1.70; O -2.17 -2.58 0.15", "H's_wavenumbers_cm⁻¹": [2728, 1318, 1095], "trapped_electrons'_Kohn–Sham_level_eV": {"r²SCAN": -0.8, "HSE06": -1.46, "DD-PBE0": -2.17, "HISS": -2.07, "HSE06, relaxed": -1.53}, "formation_energy_eV": {"r²SCAN": 0.82, "HSE06": 0.6, "DD-PBE0": 0.27, "HISS": 0.29, "HSE06, relaxed": 0.58}, "of_which_the_images'_correction_in_r²SCAN_eV": 0.07, "relaxed_at_+1,_in_r²SCAN_at_the_lower_cutoff": {"over_the_form_given_at_+1_eV": 3.09, "film's_furthest_atom_from_its_first_place_Å": 2.87}}], "level_(+1/−1)_from_the_conduction_edge_eV": {"r²SCAN": 1.07, "HSE06": 0.86, "DD-PBE0": 0.53, "HISS": 0.51}, "that_level_with_each_form_at_−1_eV": {"searched as H⁻ on metal": {"r²SCAN": 1.26, "HSE06": 1.1, "DD-PBE0": 0.77, "HISS": 0.71}, "searched as a hydroxyl beside two trapped electrons": {"r²SCAN": 1.07, "HSE06": 0.86, "DD-PBE0": 0.53, "HISS": 0.51}}, "stable_charge_at_the_conduction_edge,_before_any_hop": {"r²SCAN": "+1", "HSE06": "+1", "DD-PBE0": "+1", "HISS": "+1"}, "those_methods_agree_on_it": true, "notes": ["At charge +1, relaxing in HSE06 led to another structure, with a move of 0.7 Å, so that has no value.", "In the first form at −1, relaxing in HSE06 led to another structure, with a move of 0.8 Å, so that has no value.", "In the first form at −1, the film doesn't go back once the defect is undone, but in r²SCAN stays 0.06 eV over where it began.", "In the second form at −1, the film doesn't go back once the defect is undone, but in r²SCAN stays 2.27 eV over where it began."], "note_on_the_runs": "A run of rough relaxations has up to four, with the time of all and the steps of the longest.", "run_times": ["rough r²SCAN relaxations of a search, in our DFT code, 32 runs (174 to 175 atoms): 38 to 660 s each on 8 vCPUs (AMD EPYC).", "relaxations with a learned potential, and not DFT, 2 runs (175 atoms): 8 to 9 s each on one shared H100.", "r²SCAN relaxation and single point, in our DFT code, 5 runs (174 to 175 atoms): 177 to 411 s each on 8 vCPUs (AMD EPYC, Intel Xeon).", "single points in HSE06, DD-PBE0, HISS, with the search for lower states, in our DFT code, 3 runs (174 to 175 atoms): 42 to 53 s each on one H200.", "HSE06 relaxation and single point, in our DFT code, 3 runs (174 to 175 atoms): 23 to 26 s each on one H200.", "r²SCAN force constants by finite differences, in our DFT code, 3 runs (175 atoms): 291 to 576 s each on 8 vCPUs (AMD EPYC).", "the molecule H₂ in each method, in our DFT code (2 atoms): 136 s on one H200.", "rough r²SCAN relaxations of a search, in our DFT code, 26 runs (174 to 175 atoms): 167 to 3,242 s each on 4 vCPUs (AMD EPYC, Intel Xeon).", "single points in HSE06, DD-PBE0, HISS, with the search for lower states, in our DFT code (175 atoms): 43 s on one H100.", "HSE06 relaxation and single point, in our DFT code (175 atoms): 40 s on one H100.", "r²SCAN relaxation and single point, in our DFT code (174 atoms): 14 s on one H200.", "single points in r²SCAN, HSE06, DD-PBE0, HISS, with the search for lower states, in our DFT code (174 atoms): 149 s on one H200.", "single points in HSE06, with the search for lower states, in our DFT code (174 atoms): 40 s on one H200."]}